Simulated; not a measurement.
{"formula": "LaNi3Rh2", "space_group": "Cmmm", "property": "orbital make-up of the electronic states", "method": {"name": "r²SCAN, with Löwdin's projections of the states", "program": "our DFT code", "known_error": "In our tests on 61 crystals, our DFT code and VASP agreed within 0.05 eV on a centre and 1 point on a share nine times in ten, but another choice of orbitals often changes a share by 10 to 60% of itself, and typically moves a centre by 0.1 eV, or by 0.3 for an early metal's d and 0.7 for a metal's p."}, "notes": ["Our DFT code projects the states on free atoms' orbitals, made orthogonal by Löwdin's method, and our own script averages over energy, so counts and shares are approximate.", "A shell's centre is the mean energy of the middle 80% of its filled states, over all its element's atoms, and its marks are the means around their 10% and 90% points. Its count includes its share of the bonds, so a formally empty shell has one too.", "Energies are from the Fermi level, and states are counted down to −12 eV, or −17 for La 5d. A shell may have gaps between its marks, so its centre is a mean and needn't be a level. Weight in a distant band can pull a mark far out, and the centre too.", "Densities of states are of both spins, and are converged to about 5%, except beside narrow peaks and in dips. Those at the Fermi level are averaged over about 0.1 eV, so beside a steep edge they take in its tail.", "The rest of the states lies in shells that aren't named, such as most elements' outer s, or in no orbital, as between the atoms. Most metals' empty p shells aren't projected on, so their neighbours' counts and shares take in part of that weight.", "The d shell of La is wide enough to take in part of the neighbours' states, so its weight in the filled states and at the Fermi level can be too high.", "The f shell of La is empty in the free atom, so its count is mixed in from other states, and its weight in the filled states and at the Fermi level depends much on the projection."], "caution": "The crystal's structure or ground state is in some doubt; see the notes after the results.", "values": {"filled_shells": {"La 5d": {"electrons_per_atom": 2.3, "centre_eV": -2.7, "lower_mark_eV": -4.8, "upper_mark_eV": -0.8}, "La 4f": {"electrons_per_atom": 0.2, "centre_eV": -1.74, "lower_mark_eV": -3.7, "upper_mark_eV": -0.4}, "Ni 3d": {"electrons_per_atom": 8.8, "centre_eV": -1.76, "lower_mark_eV": -3.5, "upper_mark_eV": -0.5}, "Rh 4d": {"electrons_per_atom": 8.3, "centre_eV": -2.54, "lower_mark_eV": -4.4, "upper_mark_eV": -0.6}}, "states_at_the_fermi_level_per_eV_per_atom": 1.0, "mean_states_per_eV_per_atom_in_ranges_from_the_fermi_level": {"−1.5 to 0 eV": 2.05, "−0.3 to 0 eV": 1.05, "0 to 0.3 eV": 0.87, "0 to 1.5 eV": 0.6}, "shares_at_the_fermi_level_percent": {"Ni 3d": 51, "Rh 4d": 36, "La 5d": 4, "La 4f": 1, "the rest": 8}, "states_at_the_fermi_level_per_eV_per_atom_of_its_element": {"La 5d": 0.21, "La 4f": 0.063, "Ni 3d": 1.03, "Rh 4d": 1.07}}, "structure": {"cell": {"a": 5.307, "b": 8.652, "c": 3.985}, "sites": [["La", "2a", 0, 0, 0], ["Ni", "2c", 0.5, 0, 0.5], ["Ni", "4i", 0, 0.3448, 0], ["Rh", "4f", 0.25, 0.25, 0.5]], "relaxed_in": "r²SCAN", "starting_structure": "a calculated one from the Materials Project"}, "ground_state": {"method": "r²SCAN", "program": "our DFT code", "energy_above_hull_meV_per_atom": 36, "magnetic_order": "none", "kind_of_order_is_decided_in_this_method": false}, "notes_on_the_results": {"notes": ["Within 1.5 eV of the Fermi level the density of states, per eV and atom and averaged over about 0.1 eV, is highest (3.11) at −0.90 eV. It stays above half of that from −2.43 to −0.33 eV, which reaches beyond those 1.5 eV. Within 1.5 eV of the Fermi level it is lowest (0.33) at the upper end of that range.", "The remaining notes are on the crystal's structure and ground state.", "The magnetic order is undecided, since the lowest states are too close to rank with confidence."]}, "run_times": {"this_property": ["Our DFT code, r²SCAN single point with density of states (6 atoms, 576 k-points, 3,825-point k-mesh for the density of states): 20 s on 16 vCPUs (AMD EPYC)."]}}